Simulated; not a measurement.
{"property": "hyperfine couplings of a paramagnetic defect, as ESR and ENDOR would see them", "host": "wurtzite GaN", "formula": "GaN", "defect": "Ca on a site of Ga next to Zn on a site of Ga", "symbol": "Ca_Ga–Zn_Ga", "charge": -1, "spin_S": "1/2", "method": "Every coupling is calculated by DFT, and not measured, in the plane-wave PAW program VASP 6.6.1 (a patched build), with the tensors as in Szász, Hornos, Marsman and Gali (Phys. Rev. B 88, 075202). Each is under its method's name: the screened hybrid HSE06; DD-PBE0, an unscreened hybrid with a share of 1/ε∞ = 0.184 of exact exchange (with ε∞ from r²SCAN in our DFT code); the meta-GGA r²SCAN; or the GGA PBEsol. With less exact exchange a trapped carrier tends to spread further. The cell has 156 sites, on r²SCAN's lattice from our DFT code, with the Γ point alone, a cutoff of 405 eV and the PAW files Ca_sv_GW, Ga_d_GW, N and Zn_GW. The starting structure and the spin came from an earlier search over sites, shapes and spins, in r²SCAN and HSE06 in our DFT code. HSE06 relaxed it at that spin, aiming at forces under 0.05 eV/Å. Each method was then made self-consistent at that one structure and spin, from HSE06's orbitals. To show the one k-point's error, which is probably smaller in the hybrids, PBEsol was also run on a 2×2×2 Monkhorst–Pack mesh. The contact term includes VASP's perturbative term for the core's polarisation at N, which VASP finds with a GGA's potential in every method. It leaves out the frozen core's polarisation at Ca, Ga and Zn. The calculation is scalar-relativistic, with no spin–orbit coupling, and so has no g shift and no orbital term. It has no vibrations either. Nuclear spins, moments and abundances are from EasySpin's table, after Stone (IAEA INDC(NDS)-0658 and 0650). For Zn the quadrupole moment is from Stone's later table (INDC(NDS)-0833).", "lab_check": "For nuclei other than transition-metal guests' own, the method passed its check against 73 measured couplings of 45 centres: HSE06's median error in a coupling's size was 7%, with 65 within 30%. DD-PBE0's was 7%, r²SCAN's 10% and PBEsol's 19%. HSE06's median error in 16 measured quadrupole couplings' sizes was 8%, and 58 of 71 centres had the point group of their source's model. Signs weren't checked, and many of the measured values were read from abstracts or from others' tables. Another 8 measured centres have no finished calculation.", "known_error": "In tests in HSE06 on a few centres, the largest coupling of the atom with the most spin changed by up to 7% in a cell twice as large (5 centres, in SiC, AlN, Si₃N₄ and HfO₂), by up to 3% with a higher cutoff and finer grids (9 centres), and by under 1% when relaxed further (10). In the first two of those tests, weaker couplings changed by up to 11% and 6%. All of those were at the Γ point. For five more centres in smaller cells of InGaZnO₄, In₂O₃ and ZnO, three of them at a mean-value point, the higher cutoff and finer grids changed none by over 4%. In narrower gaps the spin reaches further, and the errors are larger: for Se⁺ in Si, in PBEsol, 512 sites on a mesh changed the nearest Si's coupling by about 20%, and a weaker one by over a factor of two. Each PAW file was tested on a few small radicals or free ions, against all-electron X2C in PySCF in the same functional, with the coupling's operator by our own code. Each isotope below has VASP's error in a for the worst test with s-like spin, and for the worst with pure p or d spin, whose a comes from polarisation alone, where there was such a test. Those errors are percentages of the all-electron HSE06 value, and a positive one lies on the side away from zero. With p or d spin, much of r²SCAN's and PBEsol's difference from HSE06 in a is this error in the core's treatment, so b and the atoms' spins compare the functionals more fairly. The field gradients weren't tested in that way. Quadrupole couplings of B, Zn, Ga, Ge and In may be somewhat off. Searching 61 defects again, with three times the random moves, found a lower state at 7 of their 183 stable charges (4%).", "definitions": "Couplings are for H = S·A·I, with the state's whole spin S, and include the sign of the isotope's magnetic moment. The isotropic part a is the contact term. The axial part b is half of the dipolar principal value of largest size, so an axial tensor has a + 2b along its axis and a − b across it. At g = 2, 28.0 MHz splits a line by 1 mT. Vzz is the electric field gradient's principal value of largest size, and η is |Vxx − Vyy|/|Vzz|. In the methods other than HSE06, b and Vzz are from the principal values whose axes lie nearest to HSE06's. An atom's spin is the net spin, in electrons, of all the space that is nearer to it than to any other atom, so a vacancy's is shared among its neighbours. The parts by angular momentum are those within its PAW sphere, which misses much of a diffuse orbital and can take in some of a neighbour's. Places are in Å from the defect's middle. They and the axes are in the Cartesian frame of the primitive cell below. A small v is a vacancy.", "structure_in_HSE06": {"in_words": "One Ca lies on a 4-fold site of Ga, with 4 N at 2.21 to 2.26 Å. One Zn lies on a 4-fold site of Ga, with 4 N at 2.00 to 2.03 Å. Those two atoms are 3.11 Å apart.", "atoms_as_element_x_y_z_spin": ["Ca -0.77 0.44 1.27 0.04", "Zn 0.77 -0.44 -1.27 0.01", "N 2.42 0.53 -1.84 0.02", "N 0.75 -2.36 -1.84 0.02", "N -0.92 0.53 -1.76 0.01", "N 1.10 -0.64 0.73 0.77", "N -2.66 -0.55 0.71 0.01", "N -0.85 2.58 0.71 0.01", "N -0.84 0.48 3.53 0.00"]}, "spin_on_all_atoms_by_element": {"HSE06": {"Ca": 0.04, "Ga": -0.01, "N": 0.96, "Zn": 0.01}, "DD-PBE0": {"Ca": 0.04, "Ga": -0.01, "N": 0.96, "Zn": 0.02}, "r²SCAN": {"Ca": 0.04, "Ga": -0.02, "N": 0.96, "Zn": 0.02}, "PBEsol": {"Ca": 0.04, "Ga": 0.0, "N": 0.93, "Zn": 0.03}, "PBEsol on the mesh": {"Ca": 0.04, "Ga": 0.0, "N": 0.93, "Zn": 0.03}}, "isotopes": {"⁴³Ca": {"I": "7/2", "γ/2π_MHz/T": -2.869, "Q_barn": -0.0408, "natural_abundance_percent": 0.135, "tests_on_radicals": {"with s-like spin": {"all_electron_a_in_HSE06_MHz": -299, "VASP's_error_percent": {"HSE06": 2, "r²SCAN": 3, "PBEsol": 3}}, "VASP's_error_in_b_in_HSE06_percent": -3}}, "⁶⁷Zn": {"I": "5/2", "γ/2π_MHz/T": 2.669, "Q_barn": 0.122, "natural_abundance_percent": 4.1, "tests_on_radicals": {"with s-like spin": {"all_electron_a_in_HSE06_MHz": 577, "VASP's_error_percent": {"HSE06": -2, "r²SCAN": -1, "PBEsol": 0}}, "VASP's_error_in_b_in_HSE06_percent": 3}}, "¹⁴N": {"I": "1", "γ/2π_MHz/T": 3.078, "Q_barn": 0.02044, "natural_abundance_percent": 99.632, "tests_on_radicals": {"with s-like spin": {"all_electron_a_in_HSE06_MHz": 127, "VASP's_error_percent": {"HSE06": 2, "r²SCAN": 13, "PBEsol": 5}}, "with pure p spin": {"all_electron_a_in_HSE06_MHz": 26.2, "VASP's_error_percent": {"HSE06": 6, "r²SCAN": 67, "PBEsol": 22}}, "VASP's_error_in_b_in_HSE06_percent": 3}}, "⁶⁹Ga": {"I": "3/2", "γ/2π_MHz/T": 10.248, "Q_barn": 0.171, "natural_abundance_percent": 60.108, "tests_on_radicals": {"with s-like spin": {"all_electron_a_in_HSE06_MHz": 1783, "VASP's_error_percent": {"HSE06": -1, "r²SCAN": -3, "PBEsol": 0}}, "with pure p spin": {"all_electron_a_in_HSE06_MHz": -310, "VASP's_error_percent": {"HSE06": 22, "r²SCAN": 31, "PBEsol": 5}}, "VASP's_error_in_b_in_HSE06_percent": -2}}}, "about_the_shells": "No symmetry was imposed on the runs. The approximate point group has those of the crystal's operations that keep the nearby atoms within 0.07 Å (0.2 Å in a flexible network, if its bonds match), and the main spins and their couplings within 15%, in HSE06 or on a mesh if one was run. Spins and tensors are averaged over it, since the supercell and its k-point often have less symmetry than the defect. Where they split like nuclei by more than that, the group found is too low. A shell is the nuclei of one element that lie about as far from the defect's middle and whose principal values match within about 5% of the largest, by symmetry or by chance. Its values are their mean, and its place, neighbours and axis are those of one of them. Only the defect's own atoms, those with the most spin and the most strongly coupled are given, and none that lies nearly as close to the defect's image in the next cell. The values are for one frozen structure, whose spin can be gathered on fewer atoms than ESR finds. A real centre that hops or tunnels between like distortions shows their average, and one on another of the host's sites may differ.", "approximate_point_group": "Cs", "shells": [{"nucleus": "⁴³Ca", "count": 1, "role": "the defect's own", "place_Å": "-0.77 0.44 1.27", "from_the_nearest_atom_with_the_most_spin_Å": 2.23, "neighbours": "4 N at 2.21 to 2.26 Å", "spin_on_each_atom": {"HSE06": 0.042, "DD-PBE0": 0.041, "r²SCAN": 0.038, "PBEsol": 0.035, "PBEsol on the mesh": 0.035}, "spin_in_its_sphere_in_HSE06": {"s": 0.006, "p": 0.011, "d": 0.027}, "isotropic_a_MHz": {"HSE06": -18.7, "DD-PBE0": -13.9, "r²SCAN": -11.1, "PBEsol": -0.03, "PBEsol on the mesh": -0.3}, "axial_b_MHz": {"HSE06": -6.74, "DD-PBE0": -6.6, "r²SCAN": -6.29, "PBEsol": -5.56, "PBEsol on the mesh": -5.77}, "principal_values_in_HSE06_MHz": [-32.2, -12.0, -11.9], "axis_of_b_in_HSE06": "0.86 -0.50 -0.13", "quadrupole_coupling_eQVzz/h_MHz": {"HSE06": -2.67, "DD-PBE0": -2.49, "r²SCAN": -2.08, "PBEsol": -1.49, "PBEsol on the mesh": -1.61}, "η_in_HSE06": 0.6}, {"nucleus": "⁶⁷Zn", "count": 1, "role": "the defect's own", "place_Å": "0.77 -0.44 -1.27", "from_the_nearest_atom_with_the_most_spin_Å": 2.03, "neighbours": "4 N at 2.00 to 2.03 Å", "spin_on_each_atom": {"HSE06": 0.012, "DD-PBE0": 0.016, "r²SCAN": 0.022, "PBEsol": 0.033, "PBEsol on the mesh": 0.033}, "spin_in_its_sphere_in_HSE06": {"s": -0.005, "p": -0.005, "d": 0.024}, "isotropic_a_MHz": {"HSE06": -22.3, "DD-PBE0": -22.7, "r²SCAN": -25.3, "PBEsol": -18.2, "PBEsol on the mesh": -18.6}, "axial_b_MHz": {"HSE06": 2.77, "DD-PBE0": 3.03, "r²SCAN": 3.43, "PBEsol": 3.51, "PBEsol on the mesh": 3.55}, "principal_values_in_HSE06_MHz": [-25.4, -24.7, -16.7], "axis_of_b_in_HSE06": "0.57 -0.33 0.76", "quadrupole_coupling_eQVzz/h_MHz": {"HSE06": 12.6, "DD-PBE0": 12.0, "r²SCAN": 11.1, "PBEsol": 7.92, "PBEsol on the mesh": 8.21}, "η_in_HSE06": 0.32}, {"nucleus": "¹⁴N", "count": 1, "role": "the one with the most spin in HSE06", "place_Å": "1.10 -0.64 0.73", "neighbours": "2 Ga at 1.92 Å, 1 Zn at 2.03 Å and 1 Ca at 2.23 Å", "spin_on_each_atom": {"HSE06": 0.77, "DD-PBE0": 0.729, "r²SCAN": 0.68, "PBEsol": 0.509, "PBEsol on the mesh": 0.521}, "spin_in_its_sphere_in_HSE06": {"s": 0.02, "p": 0.507}, "isotropic_a_MHz": {"HSE06": 28.1, "DD-PBE0": 25.4, "r²SCAN": 47.1, "PBEsol": 16.8, "PBEsol on the mesh": 16.9}, "core's_part_of_a_in_HSE06_MHz": -36.7, "axial_b_MHz": {"HSE06": 36.1, "DD-PBE0": 34.5, "r²SCAN": 32.6, "PBEsol": 23.7, "PBEsol on the mesh": 24.2}, "principal_values_in_HSE06_MHz": [100, -8.15, -8.0], "axis_of_b_in_HSE06": "0.77 -0.45 -0.45", "quadrupole_coupling_eQVzz/h_MHz": {"HSE06": 4.26, "DD-PBE0": 3.91, "r²SCAN": 3.4, "PBEsol": 1.86, "PBEsol on the mesh": 1.98}, "η_in_HSE06": 0.3}, {"nucleus": "⁶⁹Ga", "count": 2, "place_Å": "2.46 0.51 1.46", "from_the_nearest_atom_with_the_most_spin_Å": 1.92, "neighbours": "4 N at 1.92 to 1.94 Å", "spin_on_each_atom": {"HSE06": -0.006, "DD-PBE0": -0.005, "r²SCAN": -0.007, "PBEsol": -0.002, "PBEsol on the mesh": -0.002}, "spin_in_its_sphere_in_HSE06": {"s": -0.006, "p": -0.012, "d": 0.009}, "isotropic_a_MHz": {"HSE06": -97.4, "DD-PBE0": -91.6, "r²SCAN": -91.8, "PBEsol": -66.8, "PBEsol on the mesh": -65.8}, "axial_b_MHz": {"HSE06": 1.01, "DD-PBE0": 1.2, "r²SCAN": 1.52, "PBEsol": 1.99, "PBEsol on the mesh": 1.84}, "principal_values_in_HSE06_MHz": [-99.2, -97.7, -95.4], "axis_of_b_in_HSE06": "0.86 -0.38 -0.33", "quadrupole_coupling_eQVzz/h_MHz": {"HSE06": 11.3, "DD-PBE0": 10.7, "r²SCAN": 9.55, "PBEsol": 7.75, "PBEsol on the mesh": 7.83}, "η_in_HSE06": 0.84}, {"nucleus": "⁶⁹Ga", "count": 1, "place_Å": "3.94 -2.28 1.42", "from_the_nearest_atom_with_the_most_spin_Å": 3.35, "neighbours": "4 N at 1.94 to 1.95 Å", "spin_on_each_atom": {"HSE06": -0.002, "DD-PBE0": -0.002, "r²SCAN": -0.002, "PBEsol": -0.001, "PBEsol on the mesh": -0.001}, "spin_in_its_sphere_in_HSE06": {"p": -0.001}, "isotropic_a_MHz": {"HSE06": -8.04, "DD-PBE0": -8.37, "r²SCAN": -10.1, "PBEsol": -10.6, "PBEsol on the mesh": -9.51}, "axial_b_MHz": {"HSE06": 0.49, "DD-PBE0": 0.48, "r²SCAN": 0.5, "PBEsol": 0.45, "PBEsol on the mesh": 0.43}, "principal_values_in_HSE06_MHz": [-8.75, -8.31, -7.06], "axis_of_b_in_HSE06": "0.84 -0.48 0.25", "quadrupole_coupling_eQVzz/h_MHz": {"HSE06": 3.98, "DD-PBE0": 3.94, "r²SCAN": 3.88, "PBEsol": 3.71, "PBEsol on the mesh": 3.83}, "η_in_HSE06": 0.08}, {"nucleus": "¹⁴N", "count": 2, "place_Å": "4.00 -0.44 0.78", "from_the_nearest_atom_with_the_most_spin_Å": 2.9, "neighbours": "4 Ga at 1.93 to 1.96 Å", "spin_on_each_atom": {"HSE06": 0.041, "DD-PBE0": 0.043, "r²SCAN": 0.044, "PBEsol": 0.045, "PBEsol on the mesh": 0.043}, "spin_in_its_sphere_in_HSE06": {"s": 0.002, "p": 0.03}, "isotropic_a_MHz": {"HSE06": 3.61, "DD-PBE0": 3.11, "r²SCAN": 3.91, "PBEsol": 2.0, "PBEsol on the mesh": 2.04}, "core's_part_of_a_in_HSE06_MHz": -2.29, "axial_b_MHz": {"HSE06": 2.4, "DD-PBE0": 2.49, "r²SCAN": 2.54, "PBEsol": 2.46, "PBEsol on the mesh": 2.34}, "principal_values_in_HSE06_MHz": [8.4, 1.21, 1.21], "axis_of_b_in_HSE06": "0.99 -0.10 -0.06", "quadrupole_coupling_eQVzz/h_MHz": {"HSE06": 0.22, "DD-PBE0": 0.23, "r²SCAN": 0.24, "PBEsol": 0.26, "PBEsol on the mesh": 0.24}, "η_in_HSE06": 0.3}, {"nucleus": "⁶⁹Ga", "count": 2, "place_Å": "3.94 -0.42 -1.18", "from_the_nearest_atom_with_the_most_spin_Å": 3.42, "neighbours": "4 N at 1.91 to 1.96 Å", "spin_on_each_atom": {"HSE06": -0.002, "DD-PBE0": -0.002, "r²SCAN": -0.002, "PBEsol": -0.001, "PBEsol on the mesh": -0.001}, "spin_in_its_sphere_in_HSE06": {"p": -0.001}, "isotropic_a_MHz": {"HSE06": -6.8, "DD-PBE0": -7.96, "r²SCAN": -10.6, "PBEsol": -12.9, "PBEsol on the mesh": -12.4}, "axial_b_MHz": {"HSE06": 0.42, "DD-PBE0": 0.39, "r²SCAN": 0.39, "PBEsol": 0.39, "PBEsol on the mesh": 0.36}, "principal_values_in_HSE06_MHz": [-7.37, -7.07, -5.97], "axis_of_b_in_HSE06": "0.87 0.01 -0.49", "quadrupole_coupling_eQVzz/h_MHz": {"HSE06": -11.8, "DD-PBE0": -11.6, "r²SCAN": -11.2, "PBEsol": -10.7, "PBEsol on the mesh": -10.7}, "η_in_HSE06": 0.62}, {"nucleus": "¹⁴N", "count": 2, "place_Å": "2.42 0.53 -1.84", "from_the_nearest_atom_with_the_most_spin_Å": 3.11, "neighbours": "3 Ga at 1.91 to 1.92 Å and 1 Zn at 2.00 Å", "spin_on_each_atom": {"HSE06": 0.023, "DD-PBE0": 0.028, "r²SCAN": 0.034, "PBEsol": 0.045, "PBEsol on the mesh": 0.045}, "spin_in_its_sphere_in_HSE06": {"s": 0.001, "p": 0.018}, "isotropic_a_MHz": {"HSE06": 1.9, "DD-PBE0": 1.93, "r²SCAN": 2.93, "PBEsol": 2.14, "PBEsol on the mesh": 2.2}, "core's_part_of_a_in_HSE06_MHz": -1.28, "axial_b_MHz": {"HSE06": 1.43, "DD-PBE0": 1.66, "r²SCAN": 1.95, "PBEsol": 2.33, "PBEsol on the mesh": 2.36}, "principal_values_in_HSE06_MHz": [4.75, 0.52, 0.44], "axis_of_b_in_HSE06": "0.67 0.43 -0.60", "quadrupole_coupling_eQVzz/h_MHz": {"HSE06": -0.78, "DD-PBE0": -0.73, "r²SCAN": -0.68, "PBEsol": -0.62, "PBEsol on the mesh": -0.6}, "η_in_HSE06": 0.2}], "agreement_between_methods": {"about": "Each is against HSE06. The overlap is 1 − Σ|s − s′|/Σ(|s| + |s′|) over all atoms, and is 1 where their spins are the same. The counts and the mean are over the shells above that have a principal value of 5 MHz or more in HSE06, and the mean is of the changes' sizes, in the principal value whose axis lies nearest to that of HSE06's largest.", "DD-PBE0": {"overlap_of_the_atoms'_spins": 0.96, "shells_with_the_same_sign_of_a": "7 of 7", "same_strongest_shell": true, "mean_change_in_the_largest_principal_value_percent": 8}, "r²SCAN": {"overlap_of_the_atoms'_spins": 0.91, "shells_with_the_same_sign_of_a": "7 of 7", "same_strongest_shell": true, "mean_change_in_the_largest_principal_value_percent": 20}, "PBEsol": {"overlap_of_the_atoms'_spins": 0.74, "shells_with_the_same_sign_of_a": "7 of 7", "same_strongest_shell": false, "mean_change_in_the_largest_principal_value_percent": 36}}, "host_crystal": {"space_group": "P6_3mc", "primitive_cell_Å": ["3.1839 0.0000 0.0000", "-1.5920 2.7574 0.0000", "0.0000 0.0000 5.1846"], "supercell_matrix": [[3, -1, 1], [-2, -3, 2], [1, -2, -2]], "nearest_image_Å": 12.6}, "run_times": ["a rough start in PBEsol or PBEsol+U, an HSE06 relaxation, and the couplings in HSE06 and then in the three other methods, and in PBEsol on a mesh, in VASP (156 atoms): 5,727 s on 32 vCPUs (Intel Xeon)."]}